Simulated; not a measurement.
{"formula": "SrAg2Au3", "space_group": "Cmcm", "property": "plasma frequency and Fermi velocity", "method": {"name": "r²SCAN", "program": "The DFT code and BoltzTraP2 26.3.1", "known_error": "In our tests on 28 metals, its plasma frequencies missed the measured ones by 13% in the median and were mostly too high, most of all in the magnets Fe and FeSn, at 1.7 and 2.6 times the measured."}, "notes": ["BoltzTraP2 interpolated the bands from 322 irreducible k-points. The sums over the Fermi surface are at 300 K, without spin–orbit coupling. The plasma frequency is Drude's, unscreened. All electrons are taken to have one mean free path λ, which isn't calculated. Correlations that make electrons heavier are left out."], "values": {"plasma_frequency_eV": 4.17, "rms_fermi_velocity_1e5_m_per_s": 6.77, "resistivity_times_mean_free_path_1e-16_ohm_m2": 20.6, "lowest_plasma_frequency_eV": 3.4, "highest_plasma_frequency_eV": 4.89, "resistivity_times_mean_free_path_along_best_axis_1e-16_ohm_m2": 16.2, "resistivity_times_mean_free_path_along_worst_axis_1e-16_ohm_m2": 27.5}, "structure": {"cell": {"a": 10.438, "b": 9.533, "c": 5.468}, "sites": [["Sr", "4c", 0, 0.2162, 0.25], ["Ag", "8e", 0.2639, 0, 0], ["Au", "4c", 0, 0.5588, 0.25], ["Au", "8g", 0.1885, 0.7627, 0.25]], "relaxed_in": "r²SCAN", "starting_structure": "a calculated one from the Alexandria database"}, "ground_state": {"method": "r²SCAN", "program": "dft", "energy_above_hull_meV_per_atom": 70, "magnetic_order": "none"}, "notes_on_the_results": {"notes": ["The plasma frequency is 4.89 eV along b, 4.09 along c and 3.40 along a, with a root mean square of 4.17. On their own k-mesh, these sums have 0.33 states per eV and atom at the Fermi level.", "The resistivity times λ is 16.2 × 10⁻¹⁶ Ω m² along b, 21.1 along c and 27.5 along a, with a harmonic mean of 20.6."]}, "run_times": {"this_property": ["r²SCAN single point with band energies, 5 runs (12 atoms, 160 k-points): from 20 s (bands at 58 k-points) to 43 s (bands at 322 k-points) on 16 vCPUs (Intel Xeon), summing to 2.4 min.", "BoltzTraP2, band interpolation and Boltzmann transport, 3 runs (12 atoms, 6 bands): from 6 s (322 irreducible k-points) to 8 s (142 irreducible k-points) on 4 vCPUs (AMD EPYC), summing to 21 s.", "Together these used 39 vCPU-minutes."]}}